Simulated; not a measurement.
{"formula": "YRh6Si4", "space_group": "P-6m2", "property": "orbital make-up of the electronic states", "method": {"name": "r²SCAN, with Löwdin's projections of the states", "program": "our DFT code", "known_error": "In our tests on 61 crystals, our DFT code and VASP agreed within 0.05 eV on a centre and 1 point on a share nine times in ten, but another choice of orbitals often changes a share by 10 to 60% of itself, and typically moves a centre by 0.1 eV, or by 0.3 for an early metal's d and 0.7 for a metal's p."}, "notes": ["Our DFT code projects the states on free atoms' orbitals, made orthogonal by Löwdin's method, and our own script averages over energy, so counts and shares are approximate.", "A shell's centre is the mean energy of the middle 80% of its filled states, over all its element's atoms, and its marks are the means around their 10% and 90% points. Its count includes its share of the bonds, so a formally empty shell has one too.", "Energies are from the Fermi level, and states are counted down to −12 eV, or −17 for Y 4d and Si 3p. A shell may have gaps between its marks, so its centre is a mean and needn't be a level. Weight in a distant band can pull a mark far out, and the centre too.", "Densities of states are of both spins, and are converged to about 5%, except beside narrow peaks and in dips. Those at the Fermi level are averaged over about 0.1 eV, so beside a steep edge they take in its tail.", "The rest of the states lies in shells that aren't named, such as most elements' outer s, or in no orbital, as between the atoms. Most metals' empty p shells aren't projected on, so their neighbours' counts and shares take in part of that weight.", "The d shell of Y is wide enough to take in part of the neighbours' states, so its weight in the filled states and at the Fermi level can be too high."], "values": {"filled_shells": {"Y 4d": {"electrons_per_atom": 2.0, "centre_eV": -3.03, "lower_mark_eV": -7.4, "upper_mark_eV": -0.7}, "Rh 4d": {"electrons_per_atom": 8.4, "centre_eV": -3.06, "lower_mark_eV": -5.6, "upper_mark_eV": -1.1}, "Si 3p": {"electrons_per_atom": 2.7, "centre_eV": -4.37, "lower_mark_eV": -6.9, "upper_mark_eV": -1.4}}, "states_at_the_fermi_level_per_eV_per_atom": 0.33, "mean_states_per_eV_per_atom_in_ranges_from_the_fermi_level": {"−1.5 to 0 eV": 0.64, "−0.3 to 0 eV": 0.35, "0 to 0.3 eV": 0.29, "0 to 1.5 eV": 0.35}, "shares_at_the_fermi_level_percent": {"Rh 4d": 62, "Si 3p": 16, "Y 4d": 10, "the rest": 12}, "states_at_the_fermi_level_per_eV_per_atom_of_its_element": {"Y 4d": 0.35, "Rh 4d": 0.37, "Si 3p": 0.15}}, "structure": {"cell": {"a": 6.966, "c": 3.762}, "sites": [["Y", "1a", 0, 0, 0], ["Rh", "3j", 0.5328, 0.4672, 0], ["Rh", "3k", 0.1986, 0.8014, 0.5], ["Si", "1c", "1/3", "2/3", 0], ["Si", "3k", 0.7995, 0.2005, 0.5]], "relaxed_in": "r²SCAN", "starting_structure": "a calculated one from the Alexandria database"}, "ground_state": {"method": "r²SCAN", "program": "our DFT code", "energy_above_hull_meV_per_atom": 0, "magnetic_order": "none"}, "notes_on_the_results": {"notes": ["Within 1.5 eV of the Fermi level the density of states, per eV and atom and averaged over about 0.1 eV, is highest (1.50) at the lower end of that range. Within 1.5 eV of the Fermi level it is lowest (0.20) at the upper end of that range."]}, "run_times": {"this_property": ["Our DFT code, r²SCAN single point with density of states (11 atoms, 360 k-points, 2,178-point k-mesh for the density of states): 28 s on 16 vCPUs (AMD EPYC)."]}}